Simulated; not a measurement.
{"formula": "HfO2", "space_group": "Pca2_1", "property": "point defect", "of": {"defect": "Cd on Hf's site"}, "method": {"name": "DD-RSH-CAM supercell at one k-point, with the atoms relaxed from where r²SCAN left them after a search in PBEsol, and corrected for its size, with r²SCAN's changes of energy in a larger supercell of 192 atoms", "program": "VASP 6.6.1, with our DFT code for the band gap and the permittivities, and pydefect 0.10.1 for the correction", "known_error": "This sort of defect wasn't checked systematically, but donors' levels deeper than 0.1 eV were 0.4 eV from measured ones on average, and anion vacancies' 0.2 eV; those tests had no larger supercell and no relaxation in the hybrid. This method failed a later check on impurities of many sorts, though it would have passed without the cases in Ge. It missed 6 of 24 measured levels, and we allowed at most a fifth. With each missed one put at a band edge, it was off by 19% of the gap on average, and a guess of mid-gap by 28%. That leaves out 82 more, which it hadn't settled or hadn't been run for. Of the 17 in hosts other than Ge it missed 3, and was off by 14%, against that guess's 25%."}, "notes": ["Charges from +2 to −2 were calculated, in a supercell of 96 atoms whose images lie 10.5 Å apart. There, at one mean-value k-point, away from Γ, VASP relaxed 52 defect structures with PBEsol, and then, with r²SCAN, the best at each charge that the defect held. A relaxation stops, often at its first step in the second functional, once it is predicted to gain under 4 meV more in the first or 8 meV in the second, and that gain is counted. One that runs out of steps may have up to 50 meV left. The size correction (after Kumagai and Oba) uses a static permittivity of 19 to 24 by axis.", "VASP then relaxed the perfect cell and six of the defect's structures in DD-RSH-CAM, on the same lattice. The perfect cell's atoms moved by up to 0.05 Å, which gained 0.15 eV, and the defect's structures were given the same moves beforehand. The valence-band top is the perfect cell's highest level, moved by r²SCAN's step from its k-point to the true top. The gap of 7.19 eV is DD-RSH-CAM's by our DFT code on r²SCAN's structure, plus the 0.07 eV by which relaxing widened it at the cell's k-point. These values leave out spin–orbit coupling, which narrows the ground state's gap by 0.05 eV. DD-RSH-CAM's share of exact exchange falls from 100% at short range to 21% at long range, which is the inverse of the crystal's electronic permittivity, and is half way between at 0.3 Å. Where a band edge is made of d levels whose shell isn't full, DD-RSH-CAM's gap can be far too wide: by 1 to 3 eV in the monoxides from MnO to NiO (Liu et al., 2020, J. Phys.: Condens. Matter 32, 015502). In our tests it is 0.7 eV too wide in TiO₂, whose shell is empty, and in LiCoO₂, whose cobalt has no moment, it is 6.5 eV where HSE06 gives 4.2.", "The remaining notes are on the crystal's structure and ground state.", "The gap in r²SCAN is typically 20 to 30% too narrow, by our tests."], "caution": "Some of these results are doubtful; see the notes after them.", "values": {"host_band_gap_eV": 7.19, "stable_charges": [0, -2], "further_charges_may_be_stable": true, "transition_levels": [{"charges": "0/-2", "above_valence_band_eV": 1.79, "below_conduction_band_eV": 5.39}]}, "structure": {"cell": {"a": 5.247, "b": 5.031, "c": 5.06}, "sites": [["Hf", "4a", 0.0325, 0.233, 0], ["O", "4a", 0.133, 0.43, 0.3602], ["O", "4a", 0.2321, 0.9611, 0.7499]], "relaxed_in": "r²SCAN", "starting_structure": "a calculated one from the Materials Project"}, "ground_state": {"method": "r²SCAN", "program": "our DFT code", "energy_above_hull_meV_per_atom": 20, "magnetic_order": "none"}, "notes_on_the_results": {"notes": ["A charge of +2 isn't counted, since its last carriers may belong to the host, and stay near the defect only in so small a cell. But it may be a real state of the defect.", "With r²SCAN, VASP also relaxed the states that are stable or nearly so in a larger supercell, of 192 atoms whose images lie 14.3 Å apart, and corrected them likewise. That changed their energies by +0.02 eV at +2, −0.04 eV at 0, −0.04 eV at −1 and −0.03 eV at −2. DD-RSH-CAM wasn't run in that cell, and its energies at those charges are given the same changes.", "As the Fermi level rises through the gap, the defect's charge seems to go from +2 to 0, then −2. (+2/0) isn't settled, and came out 1.68 eV above the valence-band top and 5.51 eV below the conduction-band bottom. It takes more than one electron at once (negative U), and there the charge +1 lies 0.10 eV higher. (0/−2) lies 1.79 eV above the valence-band top and 5.39 eV below the conduction-band bottom. It takes more than one electron at once, but there the charge −1 lies 0.02 eV higher, so near that a negative U isn't shown.", "Counting from the valence-band top, the study from r²SCAN's energies, in HSE06's gap of 6.1 eV, has (0/−1) unsettled at 0.61 eV; (−1/−2) at 1.17 eV. That puts (−1/−2) 4.91 eV below HSE06's conduction-band bottom. That study's energy at a charge of −1 isn't plain r²SCAN's, whose self-interaction tends to spread a carrier. The trapped hole's energy is taken from its orbital, as calculated in the same structure without that carrier.", "At a charge of −2, it has 7 O at 2.16 to 2.51 Å, where Hf had 7 O at 2.03 to 2.29 Å. At a charge of 0, it has 7 O at 2.09 to 2.55 Å, where Hf had 7 O at 2.03 to 2.29 Å, and lies 0.3 Å off the site, and one O atom has moved 1.1 Å off its site, and two O have formed a bond of 1.45 Å. At a charge of +2, it has 5 O at 2.08 to 2.29 Å, where Hf had 7 O at 2.03 to 2.29 Å (of which 2 O are now 2.58 to 3.29 Å away), and lies 0.3 Å off the site, and 2 O atoms have moved 1.1 Å off their sites, and two O have formed a bond of 1.45 Å.", "The defect's own relaxation in DD-RSH-CAM gained 2.84 eV at +2, 0.63 eV at +1, 0.09 eV at 0, 0.55 eV at −1 and 0.03 eV at −2. With self-interaction taken out, the study in r²SCAN traps a hole 1.17 eV from the valence-band top, at a charge of −1. Methods can differ by half an eV or more on such a carrier, even on one structure.", "The following capture's numbers are only for information, and aren't settled, since one of its two states isn't counted as stable. At a charge of 0 the defect can capture an electron from the conduction-band bottom, which frees 5.38 eV. The atoms then move, by 7.3 amu^½ Å in mass-weighted distance, and give 4.82 eV to phonons, so the emission peaks at 0.56 eV. Of that relaxation, 0.30 eV is the correction for the cell's size, mostly for the ions' polarisation beyond it. The motion and its forces are only those within the cell. By the forces that set off that motion, the phonons' mean energy is 49 meV, and so the Huang–Rhys factor is 98. That makes the band 1.14 eV wide at half its height in the cold, and 1.33 eV at 300 K. The two states' parabolas cross 0.02 eV up, which is the classical barrier to capture without light. Any error in DD-RSH-CAM's gap passes into these energies. This capture is at the level (0/−1), 1.81 eV above the valence-band top and 5.38 eV below the conduction-band bottom. That isn't among the levels above, since the state at a charge of −1 misses being stable by 0.02 eV where it comes nearest. In that state, with one unpaired electron and 73% of the atoms' spin on one O, it has 7 O at 2.14 to 2.47 Å, where Hf had 7 O at 2.03 to 2.29 Å.", "At a charge of 0 at least one starting structure didn't settle, or rearranged the whole cell, and is left out.", "No charge more negative than −2 was calculated, so any level at which this Cd takes electrons into its own s shell is missing. This Cd has no valence electron left to give once the defect's charge is −2, so at 0 and +2 the further holes are on the host's atoms. Only the nearest neighbours are listed, so longer bonds may be left out.", "The functionals r²SCAN, HSE06 and DD-RSH-CAM agree that this defect can turn negative (an acceptor level), but not on its charges: in r²SCAN it is stable at a charge of 0, −1 and −2; in HSE06 and DD-RSH-CAM at 0 and −2. A level counts here however deep it is, and needn't dope the crystal. Further charges may be stable in each. The one level that can be compared is (0/−2): HSE06 and DD-RSH-CAM put it 17% and 25% of the way up their gaps, and differ by 8% of the gap. Levels that aren't settled in r²SCAN are left out of this comparison, and the functionals may differ more on those. These results aren't independent: each hybrid starts from r²SCAN's structures and spins and tries no other charge, and r²SCAN takes HSE06's band edges.", "Across a series of dopants on Hf's site in this crystal, r²SCAN, HSE06 and DD-RSH-CAM mostly agree on the trend of the levels that all three give as values. Among 10 dopants, 29 pairs of those levels have the same charges and lie at least 5% of the gap apart in some functional, and all three put 26 of these pairs in the same order. That leaves out any level that one of them doesn't settle, on which they may agree less. On whether a dopant can turn positive, negative, both or neither anywhere in the gap, they agree for 10 of the 10 whose stable charges all three give.", "The remaining notes are on the crystal's structure and ground state.", "The crystal lies 20 meV per atom above another structure of this formula, a measured one (COD 1528988) in space group P2_1/c."]}, "run_times": {"this_property": ["Our DFT code, r²SCAN DFPT permittivity and Born charges with their ground state (12 atoms, 96 k-points, further k-points of its own for the field's response): 10 s on 16 vCPUs (AMD EPYC).", "Our DFT code, RPA@r²SCAN dielectric matrix at one q-point with its ground state (12 atoms, 4 k-points, 1,199 empty bands, 150 eV screening cutoff): 20 s on 16 vCPUs (AMD EPYC).", "Our DFT code, DD-RSH-CAM single point (12 atoms, 36 k-points): 30 s on 16 vCPUs (AMD EPYC).", "Our DFT code, DD-RSH-CAM's screened stand-in single point with band energies (12 atoms, 36 k-points, bands at 10 k-points): 87 s on 16 vCPUs (AMD EPYC).", "Our DFT code, r²SCAN single point (12 atoms, 96 k-points): 13 s on 4 vCPUs (AMD EPYC).", "Our DFT code, HSE06 single point with band energies (12 atoms, 36 k-points, bands at 10 k-points): 60 s on 16 vCPUs (AMD EPYC).", "Our DFT code, r²SCAN single point with band energies (12 atoms, 128 k-points, bands at 4 k-points): 17 s on 4 vCPUs (AMD EPYC).", "Our DFT code, r²SCAN DFPT Γ-point phonons, permittivity and Born charges with their ground state (12 atoms, 96 k-points, further k-points of its own for the field's response): 32 s on 16 vCPUs (AMD EPYC).", "pydefect, finite-size charge corrections, 55 runs: 2 to 6 s each on 4 vCPUs (AMD EPYC), summing to 2.6 min.", "Its runs, timed or not, include those on the perfect crystal, and the semilocal search for the defect's structures."]}}